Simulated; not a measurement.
{"formula": "Sc2Zn15Al2", "space_group": "R-3m", "property": "electric field gradients and quadrupole couplings", "method": {"name": "r²SCAN", "program": "dft", "known_error": "In our tests on 74 crystals, 83 quadrupole couplings of various elements lay typically 10% from the measured ones, and within 25% four times in five, though small ones can be far off."}, "notes": ["The gradients are for atoms at rest. Vzz is the tensor's principal value of largest size. A coupling is the size of eQVzz/h, for the isotope's tabulated quadrupole moment Q (Stone, IAEA, INDC(NDS)-0833, 2021). A site's number counts its element's sites in the structure's order."], "caution": "Some of these results are doubtful; see the notes after them.", "values": {"sites": {"Sc": {"Vzz_1e21_V_per_m2": 0.53, "asymmetry": 0.0, "isotope": "45Sc", "quadrupole_coupling_size_MHz": 2.81, "highest_NQR_line_MHz": 0.603}, "Zn1": {"Vzz_1e21_V_per_m2": 1.02, "asymmetry": 0.79, "isotope": "67Zn", "quadrupole_coupling_size_MHz": 3.0, "highest_NQR_line_MHz": 0.822}, "Zn2": {"Vzz_1e21_V_per_m2": 2.97, "asymmetry": 0.65, "isotope": "67Zn", "quadrupole_coupling_size_MHz": 8.76, "highest_NQR_line_MHz": 2.46}, "Zn3": {"Vzz_1e21_V_per_m2": 1.22, "asymmetry": 0.65, "isotope": "67Zn", "quadrupole_coupling_size_MHz": 3.59, "highest_NQR_line_MHz": 1.01}, "Al": {"Vzz_1e21_V_per_m2": -2.01, "asymmetry": 0.0, "Vzz_axis": "along c (towards a neighbouring Al)", "isotope": "27Al", "quadrupole_coupling_size_MHz": 7.11, "highest_NQR_line_MHz": 2.13}}}, "structure": {"cell": {"a": 8.789, "c": 12.844}, "sites": [["Sc", "6c", 0, 0, 0.335], ["Zn", "9d", 0.5, 0, 0.5], ["Zn", "18f", 0.306, 0, 0], ["Zn", "18h", 0.1609, 0.8391, 0.4866], ["Al", "6c", 0, 0, 0.1012]], "relaxed_in": "r²SCAN", "starting_structure": "a calculated one from the Alexandria database"}, "ground_state": {"method": "r²SCAN", "program": "dft", "energy_above_hull_meV_per_atom": 8, "magnetic_order": "none"}, "notes_on_the_results": {"notes": ["By Löwdin's projections, Al's p orbital along the axis of Vzz holds 1.07 electrons, and the two across it 1.14 each on average. These counts move charge from anions to cations, so they compare only between sites with like neighbours, and to about 0.03 electron. In our tests an imbalance of under 0.2 electron followed the gradient poorly.", "At Sc, Zn1, Zn2 and Zn3, a coarser mesh of k-points may change the gradient by up to a quarter, or by 0.04 × 10²¹ V/m² where it is small."]}, "run_times": {"this_property": ["r²SCAN single point with electric field gradients, 2 runs (19 atoms): 13 s (400 k-points) and 20 s (704 k-points) on 16 vCPUs (AMD EPYC).", "r²SCAN single point (19 atoms, 400 k-points): 20 s on 16 vCPUs (AMD EPYC).", "Together these used 14 vCPU-minutes."]}}